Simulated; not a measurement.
{"formula": "Y2Cr4Ga3C3", "space_group": "C2/c", "property": "orbital make-up of the electronic states", "method": {"name": "r²SCAN, with Löwdin's projections of the states", "program": "our DFT code", "known_error": "In our tests on 61 crystals, our DFT code and VASP agreed within 0.05 eV on a centre and 1 point on a share nine times in ten, but another choice of orbitals often changes a share by 10 to 60% of itself, and typically moves a centre by 0.1 eV, or by 0.3 for an early metal's d and 0.7 for a metal's p."}, "notes": ["Our DFT code projects the states on free atoms' orbitals, made orthogonal by Löwdin's method, and our own script averages over energy, so counts and shares are approximate.", "A shell's centre is the mean energy of the middle 80% of its filled states, over all its element's atoms, and its marks are the means around their 10% and 90% points. Its count includes its share of the bonds, so a formally empty shell has one too.", "Energies are from the Fermi level, and states are counted down to −17 eV. A shell may have gaps between its marks, so its centre is a mean and needn't be a level. Weight in a distant band can pull a mark far out, and the centre too.", "Densities of states are of both spins, and are converged to about 5%, except beside narrow peaks and in dips. Those at the Fermi level are averaged over about 0.1 eV, so beside a steep edge they take in its tail.", "The rest of the states lies in shells that aren't named, such as most elements' outer s, or in no orbital, as between the atoms. Most metals' empty p shells aren't projected on, so their neighbours' counts and shares take in part of that weight.", "The d shell of Y is wide enough to take in part of the neighbours' states, so its weight in the filled states and at the Fermi level can be too high.", "The remaining notes are on the crystal's structure and ground state.", "r²SCAN can give a metal moments that are too large, or that the real one lacks, and can choose the wrong order."], "structure": {"cell": {"a": 9.259, "b": 5.351, "c": 13.498, "beta": 103.08}, "sites": [["Y", "8f", 0.0401, 0.0792, 0.8818], ["Cr", "8f", 0.1078, 0.4052, 0.0739], ["Cr", "8f", 0.2314, 0.4226, 0.4263], ["Ga", "4e", 0, 0.4293, 0.25], ["Ga", "8f", 0.2457, 0.1629, 0.2509], ["C", "4c", 0.25, 0.25, 0], ["C", "8f", 0.0897, 0.2694, 0.4999]], "relaxed_in": "r²SCAN", "starting_structure": "a calculated one from the Open Quantum Materials Database"}, "values": {"filled_shells": {"Y 4d": {"electrons_per_atom": 2.1, "centre_eV": null, "lower_mark_eV": null, "upper_mark_eV": -0.6}, "Cr 3d": {"electrons_per_atom": 5.0, "centre_eV": -2.31, "lower_mark_eV": -5.7, "upper_mark_eV": -0.5}, "Ga 4s": {"electrons_per_atom": 1.0, "centre_eV": -6.91, "lower_mark_eV": -9.6, "upper_mark_eV": -3.2}, "Ga 4p": {"electrons_per_atom": 2.3, "centre_eV": -3.21, "lower_mark_eV": null, "upper_mark_eV": -0.8}, "C 2p": {"electrons_per_atom": 3.2, "centre_eV": -3.79, "lower_mark_eV": -5.2, "upper_mark_eV": -1.7}}, "states_at_the_fermi_level_per_eV_per_atom": 0.38, "mean_states_per_eV_per_atom_in_ranges_from_the_fermi_level": {"−1.5 to 0 eV": 0.68, "−0.3 to 0 eV": 0.45, "0 to 0.3 eV": 0.33, "0 to 1.5 eV": 0.47}, "shares_at_the_fermi_level_percent": {"Cr 3d": 61, "Ga 4p": 12, "Y 4d": 11, "C 2p": 11, "Ga 4s": 2, "the rest": 3}, "states_at_the_fermi_level_per_eV_per_atom_of_its_element": {"Y 4d": 0.25, "Cr 3d": 0.7, "Ga 4s": 0.024, "Ga 4p": 0.18, "C 2p": 0.17}}, "ground_state": {"method": "r²SCAN", "program": "our DFT code", "energy_above_hull_meV_per_atom": 0, "magnetic_order": "antiferromagnetic"}, "notes_on_the_results": {"notes": ["Part of Y 4d lies far down, among the s bands, which pull its lower mark down to −9.3 eV, and can pull its centre too, which comes out at −3.14 eV, so neither is given as a value.", "Part of Ga 4p lies far down, among the s bands, which pull its lower mark down to −7.9 eV, so that isn't given as a value.", "Within 1.5 eV of the Fermi level the density of states, per eV and atom and averaged over about 0.1 eV, is highest (0.97) at −1.40 eV. It stays above half of that from −2.38 to −0.23 eV, which reaches beyond those 1.5 eV. Within 1.5 eV of the Fermi level it is lowest (0.28) at +0.45 eV."]}, "run_times": {"this_property": ["Our DFT code, r²SCAN single point with density of states (24 atoms, 192 k-points, 980-point k-mesh for the density of states, spin-polarised): 8.4 min on 16 vCPUs (AMD EPYC)."]}}